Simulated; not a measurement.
{"formula": "RbDyS2", "space_group": "R-3m", "property": "point defect", "of": {"defect": "interstitial S"}, "method": {"name": "r²SCAN+rVV10 supercell at one k-point, searched from several starting structures in PBEsol, corrected for its size, and set against HSE06's band edges", "program": "VASP 6.6.1, with our DFT code for the band edges and the permittivity, and pydefect 0.10.1 for the correction"}, "notes": ["Charges from +2 to −2 were calculated, in a supercell of 48 atoms whose images lie 11.3 Å apart. There, at one mean-value k-point, away from Γ, VASP relaxed 16 defect structures with PBEsol, and then, with r²SCAN+rVV10, the best at each charge that the defect held. A relaxation stops, often at its first step in the second functional, once it is predicted to gain under 4 meV more in the first or 8 meV in the second, and that gain is counted. One that runs out of steps may have up to 50 meV left. The size correction (after Kumagai and Oba) uses a static permittivity of 7.3 to 13.0 by axis.", "The remaining notes are on the crystal's structure and ground state.", "Dy is calculated as trivalent, with its 4f electrons held in the core, so their moment and levels are left out. Its PAW file is pslibrary's, regenerated with an added f projector that was set by agreement with VASP.", "The gap in r²SCAN+rVV10 is usually too narrow, but the 4f levels that are left out, above all Pr's and Tb's, can really lie inside a wide gap, and make the real one narrower still."], "caution": "Some of these results are doubtful; see the notes after them.", "structure": {"cell": {"a": 4.036, "c": 22.828}, "sites": [["Rb", "3a", 0, 0, 0], ["Dy", "3b", 0, 0, 0.5], ["S", "6c", 0, 0, 0.2312]], "relaxed_in": "r²SCAN+rVV10", "starting_structure": "a measured one from the Crystallography Open Database"}, "values": {"host_band_gap_eV": 3.19, "stable_charges": [2, 0, -2], "further_charges_may_be_stable": true, "transition_levels": [{"charges": "+2/0", "above_valence_band_eV": 0.44, "below_conduction_band_eV": 2.75}, {"charges": "0/-2", "above_valence_band_eV": 3.02, "below_conduction_band_eV": 0.17}], "formation_energy_with_fermi_level_at_valence_band_top_eV": {"+2": 0.64, "+1": 1.09, "0": 1.53, "-2": 7.57}, "formation_energy_with_fermi_level_in_mid_gap_eV": 1.53, "growth_for_these_energies": {"favours_the_defect": "most", "chemical_potentials_from_elements_at_0_K_eV": {"S": -0.01}, "in_equilibrium_with": ["solid DyS₂ (structure by analogy)", "solid Rb₂S₅ from the Materials Project"]}, "opposite_growth": {"chemical_potentials_from_elements_at_0_K_eV": {"S": -4.07}, "in_equilibrium_with": ["elemental Rb", "solid DyS from the Materials Project"], "adds_to_formation_energy_eV": 4.05}}, "ground_state": {"method": "r²SCAN+rVV10", "program": "our DFT code", "energy_above_hull_meV_per_atom": 0, "magnetic_order_without_4f_moments": "none"}, "notes_on_the_results": {"notes": ["Aligned by the mean electrostatic potential, HSE06's valence-band top lies 0.36 eV below r²SCAN+rVV10's, and its conduction-band bottom 0.23 eV above r²SCAN+rVV10's, whose gap is 2.61 eV with the supercell's settings. The 4f electrons of Dy are held in the core, so any band edge, level or trapping that they would bring is left out. Unless it is said below, a deep level stays put while those edges move, so its depth changes by that edge's shift.", "The level (+2/0) takes more than one electron at once, but there the charge +1 lies 0.00 eV higher, so near that a negative U isn't shown. The level (0/−2) takes more than one electron at once (negative U), and there the charge −1 lies 0.48 eV higher with its hole self-trapped (and its self-interaction taken out).", "At a charge of −2, it has 3 Dy at 2.58 Å, 4 S at 2.80 to 3.14 Å and 1 Rb at 2.81 Å. At a charge of 0, it has 1 S at 2.07 Å, and one S atom has moved 1.1 Å away from it. At a charge of +2, it has 2 S at 2.11 Å.", "From its element at 0 K, whatever else that would form, it costs 0.01 eV less.", "The following capture's numbers are only for information, and aren't settled, since one of its two states is never stable. At a charge of −1 the defect can capture an electron from the conduction-band bottom, which frees 0.65 eV. The atoms then move, by 3.8 amu^½ Å in mass-weighted distance, and give 0.79 eV to phonons, which is more than that, so it gives off no light. Of that relaxation, 0.17 eV is the correction for the cell's size, mostly for the ions' polarisation beyond it. The motion and its forces are only those within the cell. By the forces that set off that motion, the phonons' mean energy is 34 meV, and so the Huang–Rhys factor is 23. The two states' parabolas cross 0.01 eV up, which is the classical barrier to capture without light. Any error in HSE06's gap passes into these energies. This capture is at the level (−1/−2), 2.54 eV above the valence-band top and 0.65 eV below the conduction-band bottom. That isn't among the levels above, since the state at a charge of −1 misses being stable by 0.48 eV where it comes nearest. In that state the hole traps itself. It is shared by two S, which close from 2.80 to 2.46 Å and hold 27% and 20% of its orbital.", "That near the conduction-band bottom, and at so high a charge, (0/−2) may not lie in the gap at all, given the error of the correction for the cell's size.", "With the Fermi level at the valence-band top, the formation energy is 5.03 eV at a charge of −1. By these runs that charge is never stable.", "The level (0/−2) lies inside r²SCAN's own conduction band, and would leave the gap if it moved with that edge to HSE06's. Only its likeliest places were calculated, so a lower one may have been missed. Only the nearest neighbours are listed, so longer bonds may be left out. HSE06 often makes so wide a gap too narrow, by a few tenths of an eV or, in the widest, by over 2 eV, so levels may lie further from one edge or both than is given, and one just inside the true gap may be missed. The edges' error also passes into the formation energies of charged states, and of those with a shallow or localised carrier."], "on_the_method": {"known_error": "This sort of defect wasn't checked systematically, but donors' levels deeper than 0.1 eV were 0.4 eV from measured ones on average, and anion vacancies' 0.6 eV; formation energies were 0.5 eV off for Schottky and Frenkel pairs, nearly all in halides, and a like calculation of neutral oxygen vacancies was 0.8 eV off."}}, "run_times": {"this_property": ["Our DFT code, r²SCAN single point, 2 runs (4 atoms): 5 s (100 k-points) and 6 s (432 k-points) on 4 vCPUs (AMD EPYC).", "Our DFT code, r²SCAN single point with band energies, 3 runs (4 atoms): from 5 s (100 k-points, bands at 8 k-points) to 6 s (196 k-points, bands at 4 k-points) on 4 vCPUs (AMD EPYC), summing to 17 s.", "Our DFT code, HSE06 single point (4 atoms, 100 k-points): 11 s on 16 vCPUs (AMD EPYC).", "Our DFT code, r²SCAN DFPT Γ-point phonons, permittivity and Born charges with their ground state (4 atoms, 100 k-points, 240-point k-mesh for the field's response in a reduced basis, 1,400-point k-mesh for the sum of the electric susceptibility): 2.7 min on 4 vCPUs (AMD EPYC).", "pydefect, finite-size charge corrections, 22 runs: 2 to 4 s each on 4 vCPUs (AMD EPYC), summing to 50 s.", "Its runs, timed or not, include those on the perfect crystal, and any on an element, but not those behind its hull of competing phases."]}}